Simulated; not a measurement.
{"formula": "C10H16CdN6NiO2", "space_group": "C2/c", "property": "refractive index and optical absorption", "method": {"name": "r²SCAN+rVV10 by independent particles, moved to HSE06's gap, without excitons, local fields, phonons or spin–orbit coupling", "program": "dft"}, "notes": ["The onsets share the error of HSE06's gap. In our tests on eight compounds of Cr, Fe, Co or Ni without moments, HSE06's gap was always wider than the measured one, by 0.5 to 2.3 eV, about as much as it lay above plain r²SCAN's.", "The remaining notes are on the crystal's structure and ground state.", "The gap in r²SCAN+rVV10 is typically 20 to 30% too narrow, by our tests."], "caution": "Some of these results are doubtful; see the notes after them.", "structure": {"cell": {"a": 10.858, "b": 10.297, "c": 13.978, "beta": 109.09}, "sites": [["Cd", "4e", 0, 0.1149, 0.25], ["Ni", "4c", 0.25, 0.25, 0], ["C", "8f", 0.0171, 0.4704, 0.5522], ["C", "8f", 0.1373, 0.299, 0.6511], ["C", "8f", 0.1611, 0.1805, 0.0788], ["C", "8f", 0.1791, 0.1282, 0.9024], ["C", "8f", 0.233, 0.1944, 0.6482], ["O", "8f", 0.0969, 0.3619, 0.5549], ["N", "8f", 0.1073, 0.1363, 0.1305], ["N", "8f", 0.1343, 0.0519, 0.8394], ["N", "8f", 0.1528, 0.2464, 0.3698], ["H", "8f", 0.073, 0.4409, 0.9332], ["H", "8f", 0.0688, 0.458, 0.1099], ["H", "8f", 0.0532, 0.256, 0.6663], ["H", "8f", 0.1054, 0.3122, 0.3993], ["H", "8f", 0.186, 0.1789, 0.4256], ["H", "8f", 0.1833, 0.3705, 0.7103], ["H", "8f", 0.1843, 0.1238, 0.5891], ["H", "8f", 0.2365, 0.357, 0.2796]], "relaxed_in": "r²SCAN+rVV10", "starting_structure": "a measured one from the Crystallography Open Database"}, "values": {"refractive_index_at_long_wavelengths": 1.62, "electronic_permittivity": 2.62, "refractive_index_at_589_nm": 1.64, "refractive_index_at_589_nm_by_polarisation": {"at 34° from a": 1.6, "along b": 1.63, "at 15° from c": 1.69}, "birefringence_at_long_wavelengths": 0.089, "birefringence_at_589_nm": 0.095, "abbe_number": 43, "onset_of_direct_absorption_at_1_per_μm_eV": 5.23, "onset_above_band_gap_eV": 0.0, "onset_of_direct_absorption_at_10_per_μm_eV": 5.26, "direct_absorption_at_589_nm_per_μm": 0, "efficiency_of_an_ideal_solar_cell_0.5_μm_thick_by_direct_absorption_percent": 0.0}, "ground_state": {"method": "r²SCAN+rVV10", "program": "dft", "energy_above_hull_meV_per_atom": 220, "magnetic_order": "none"}, "notes_on_the_results": {"notes": ["The shift to HSE06's gap, of 1.64 eV, is probably set by d or f levels. It would then be false for the other transitions, and this spectrum far from the real one.", "Every transition is moved up by 1.64 eV, which makes the least direct gap 5.23 eV, as in HSE06. That is also its band gap.", "The transition across r²SCAN+rVV10's least direct gap, at Γ, is weak: its Kane energy 2|p|²/m is 0.20 eV, as a mean over polarisations. That is summed over the 2 transitions within about 0.03 eV of the lowest. The first transition at that point whose mean Kane energy is 1 eV or more lies 0.60 eV higher. But absorption is strong just above that gap, so the transition across the least direct gap doesn't describe the edge.", "Some polarisation reaches 1 per μm at 5.23 eV, but from 5.47 to 5.63 eV none does, and only at 5.67 eV do they all. The first polarisation lies perpendicular to the bc plane and the last along b, 90° apart. In between, the strongest absorption falls back to 0.01 per μm, at 5.51 eV.", "Up to 12 eV, the mean ε₂, smoothed by 0.1 eV, has 6 peaks, of which the lowest in energy and the most prominent are 0.69 at 5.3 eV, 2.6 at 5.8 eV, 3.6 at 9.0 eV and 2.7 at 10.2 eV.", "A weaker band lies below the main absorption, and the onset at 1 per μm may be either's.", "If this gap lies between the filled and the empty d levels of Ni, HSE06 may overstate it, since in pyrite it sets such levels over 1 eV farther apart than GW does (Zhang and Jiang, 2021, Front. Chem. 9, 747972). The onsets would then be too high, and the index too low."], "on_the_method": {"known_error": "In our test on pyrite, in which so large a shift was set by d levels, this method put the edge of absorption over 1 eV too high."}}, "run_times": {"this_property": ["HSE06 single point with band energies (72 atoms, 9 k-points, bands at 5 k-points): 48 s on 16 vCPUs (AMD EPYC).", "r²SCAN+rVV10 single point with independent-particle optics (72 atoms, 30 k-points, 323 bands, k·p interpolation between the k-points): 55 s on 16 vCPUs (AMD EPYC).", "r²SCAN+rVV10 single point with independent-particle optics (72 atoms, 30 k-points, 1 k-point for the optics, 120 empty bands): 50 s on 16 vCPUs (AMD EPYC).", "Together these used 41 vCPU-minutes."]}}